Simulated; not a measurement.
{"material": "amorphous Al₆₅Si₁₆Hf₁₀Zr₉ oxide", "nominal_atomic_percent": {"Al": 24.3, "Hf": 3.74, "O": 62.62, "Si": 5.98, "Zr": 3.36}, "how_its_cells_were_made": "The learned potential PET-MAD-S 1.6 cooled 6 melts of about 99 atoms (starting temperature 3000 to 3500 K) at 67 to 76 K/ps, with its pressure corrected to DFT's, to 45% of their starting temperature, and then to 300 K in a few ps. VASP, in r²SCAN+rVV10 without spin, then relaxed each glass's atoms and volume at 0 K. Springs kept the hot anions from pairing. So fast a quench leaves more disorder than a real glass has, and the composition may really crystallise or unmix.", "cell": "Number 2 of 6. One cell's values scatter about the glass's.", "atoms_in_the_cell": {"Al": 24, "Hf": 3, "O": 62, "Si": 6, "Zr": 4}, "structure": {"method": "A learned potential's quench, last relaxed in r²SCAN+rVV10 by our DFT code.", "cubic_cell_side_angstrom": 10.377, "positions_angstrom": {"Al": [[6.06, 3.79, 9.64], [0.89, 2.3, 7.45], [0.18, 0.12, 5.51], [4.06, 6.3, 9.21], [1.46, 7.3, 1.83], [3.7, 3.76, 2.17], [1.79, 8.45, 9.64], [4.35, 2.88, 5.18], [5.46, 9.53, 1.32], [4.02, 10.32, 3.94], [4.72, 9.33, 9.09], [3.88, 3.24, 7.85], [0.41, 1.65, 9.92], [9.67, 9.6, 8.04], [6.16, 1.65, 2.17], [6.77, 6.95, 9.99], [1.42, 0.15, 1.81], [6.25, 1.34, 7.25], [9.66, 6.88, 8.01], [9.89, 5.51, 2.76], [8.15, 9.0, 5.79], [9.29, 1.44, 2.22], [9.66, 4.85, 5.37], [3.64, 1.77, 0.23]], "Hf": [[5.06, 7.54, 6.17], [1.2, 2.65, 4.14], [1.86, 7.92, 5.16]], "O": [[0.38, 4.41, 3.9], [4.62, 2.8, 9.41], [8.24, 3.57, 5.14], [8.43, 9.77, 9.3], [0.66, 3.21, 9.14], [6.93, 3.45, 0.72], [7.98, 6.13, 0.58], [5.23, 2.73, 6.84], [1.41, 9.4, 6.48], [9.61, 1.43, 4.44], [0.87, 5.68, 1.42], [2.64, 1.95, 7.92], [0.48, 3.67, 6.32], [4.78, 7.58, 8.22], [1.87, 1.02, 0.3], [3.22, 3.89, 6.2], [9.04, 4.21, 1.93], [1.57, 8.85, 1.01], [3.18, 4.86, 8.56], [4.39, 0.08, 0.16], [4.65, 2.37, 1.65], [3.04, 3.19, 3.71], [7.72, 1.87, 3.06], [7.07, 1.21, 5.67], [2.5, 0.13, 3.14], [2.94, 9.34, 8.66], [7.11, 1.57, 8.8], [9.22, 8.11, 6.87], [9.83, 10.06, 2.13], [1.36, 1.4, 5.84], [6.51, 8.75, 6.14], [7.77, 6.76, 8.53], [2.61, 6.87, 10.1], [5.65, 3.39, 4.13], [6.34, 5.85, 6.38], [3.92, 5.47, 2.1], [5.03, 0.06, 7.7], [0.22, 0.84, 8.35], [3.76, 8.98, 5.19], [0.67, 6.33, 5.56], [6.58, 5.31, 2.47], [0.62, 1.91, 2.36], [3.98, 1.13, 5.25], [2.56, 7.28, 3.26], [9.12, 0.01, 6.48], [9.18, 1.52, 0.36], [5.97, 8.51, 10.25], [0.39, 9.2, 4.31], [7.08, 4.16, 8.3], [0.66, 5.78, 8.42], [5.51, 5.6, 9.88], [6.91, 0.5, 0.92], [5.01, 6.52, 4.31], [5.41, 0.16, 2.87], [10.17, 7.42, 2.63], [0.22, 8.27, 8.91], [2.67, 3.49, 0.71], [8.95, 5.45, 6.91], [8.24, 8.89, 4.02], [4.77, 8.1, 2.16], [8.68, 5.82, 4.15], [3.03, 6.83, 6.4]], "Si": [[7.46, 5.48, 7.53], [8.07, 2.01, 4.72], [7.85, 0.72, 9.95], [4.2, 6.83, 2.91], [9.6, 8.84, 3.21], [7.64, 4.77, 1.38]], "Zr": [[1.54, 4.82, 10.11], [1.86, 5.25, 6.82], [6.75, 5.06, 4.37], [3.05, 0.2, 6.91]]}}, "density": {"method": "The volume that VASP's r²SCAN+rVV10 gave after the learned potential's quench.", "known_error": "It was 4% from the measured density (root mean square) in 45 oxide glasses and dense films.", "g_per_cm3": 4.02}, "thermal_conductivity": {"method": "Calculated by the harmonic theory of Allen and Feldman, in r²SCAN+rVV10 without spin, by our plane-wave PAW DFT code. That relaxed the cell's atoms again at its volume, to 0.003 eV/Å, and found its force constants by perturbation theory, at 500 eV and Γ. They were interpolated to 4×4×4 wavevectors, with the long-ranged forces of the Born charges. A mode's diffusivity sums its couplings to the others by the heat flux, and we gave that sum's delta function a Gaussian's standard deviation of 1.5 meV, which is four spacings of the lower half of the modes. The modes have Bose–Einstein statistics, and the structure is frozen at every temperature. Anharmonicity, the long free paths of sound waves, any electrons' heat and a film's interfaces are left out.", "known_error": "It usually reads low, and it failed its check on films. For about 55 bulk oxide glasses at room temperature, it gave a median 0.8 of the measured value, and 0.65 to 1.1 for eight in ten. About a quarter of those were measured as diffusivities, which we multiplied by our own heat capacities. For 19 oxide and nitride films the median was 0.8 too, but that range was 0.5 to 1.6, and it predicted the changes between one laboratory's films no better than assuming none. In–Zn and In–Ga–Zn oxides read 0.45 to 0.75, and no oxide of Hf or Zr could be checked. Other temperatures are nearly unchecked, and the cold values can be much lower still, as Si₃N₄'s was at 100 K.", "at_300_k_w_per_m_k": 1.13, "along_x_y_and_z_at_300_k_w_per_m_k": [1.1, 1.11, 1.19], "by_temperature_w_per_m_k": {"100 K": 0.452, "150 K": 0.697, "200 K": 0.886, "250 K": 1.03, "300 K": 1.13, "400 K": 1.27, "500 K": 1.34, "600 K": 1.39}}, "dielectric_response": {"method": "Perturbation theory in r²SCAN+rVV10 by our DFT code, on a shifted 2×2×2 mesh, with the ions' part from the harmonic modes at Γ. One soft mode can dominate that part in a cell.", "known_error": "These weren't themselves checked against measurements. In 356 oxide cells both constants were a median 2% above those of a method in VASP, whose static constant erred by about 25% against measured oxides. That one was 1.6 to 1.8 times too high for five of nine films with much La or Zr, and only 0.4 to 0.6 of the four highest measured constants, those of Nb₂O₅, SrTa₂O₆, LaLuO₃ and a bismuth borate.", "electronic_dielectric_constant": 3.1, "static_dielectric_constant": 9.95, "mean_born_charges_e": {"Al": 2.9, "Hf": 4.52, "O": -1.95, "Si": 3.26, "Zr": 4.51}}, "run_times": ["r²SCAN+rVV10 relaxation, perturbation theory with a field and Allen–Feldman sums in our DFT code (99 atoms): 454 s on 16 vCPUs (AMD EPYC)."]}